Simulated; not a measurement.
{"formula": "IrAlSi", "space_group": "Amm2", "property": "band gap", "method": {"name": "HSE06, without phonons or spin–orbit coupling", "program": "dft", "known_error": "In our tests HSE06 closed several narrow gaps, of up to 0.3 eV, and an optical one of 0.75 eV. A zero can also be false where the real crystal has a lower symmetry."}, "values": {"band_gap_eV": 0.0, "band_gap_with_spin_orbit_eV": null}, "structure": {"cell": {"a": 3.504, "b": 10.782, "c": 6.904}, "sites": [["Ir", "2a", 0, 0, 0], ["Ir", "4e", 0.5, 0.1485, 0.4969], ["Al", "2a", 0, 0, 0.3626], ["Al", "4d", 0, 0.1997, 0.8107], ["Si", "2b", 0.5, 0, 0.7563], ["Si", "4e", 0.5, 0.1431, 0.1303]], "relaxed_in": "r²SCAN", "starting_structure": "a calculated one from the Alexandria database"}, "ground_state": {"method": "r²SCAN", "program": "dft", "energy_above_hull_meV_per_atom": 79, "band_gap_eV": 0.0, "band_gap_with_spin_orbit_eV": 0.0, "magnetic_order": "none"}, "notes_on_the_results": {"notes": ["HSE06 with spin–orbit coupling wasn't run, since so plain a metal would have no gap with it either.", "The remaining notes are on the crystal's structure and ground state.", "Another structure of this formula, one built by analogy with a form of UIrSi, in space group Pmn2_1, lies 69 meV per atom below the crystal."]}, "run_times": {"this_property": ["HSE06 single point with band energies (9 atoms, 128 k-points, bands at 9 k-points): 15 s on 16 vCPUs (AMD EPYC)."]}}